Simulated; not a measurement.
{"formula": "Mo2S3", "space_group": "P2_1/m", "property": "magnetic moments under pressure", "method": {"name": "r²SCAN, from cells of slightly less and more volume with the shape and atoms relaxed, at 0 K", "program": "dft", "known_error": "In our tests of r²SCAN on three strongly magnetic metals, the net moment's fall with pressure was within 12% of the measured one in two of them, but three times too small in YFe₂, and in 29 crystals whose d ln m/d ln V was 1 or more, another meta-GGA found no magnetic order in half, and typically differed by a factor of two in the rest."}, "caution": "The crystal's structure or ground state is in some doubt; see the notes after the results.", "structure": {"cell": {"a": 6.139, "b": 3.208, "c": 8.695, "beta": 102.68}, "sites": [["Mo", "2e", 0.1072, 0.25, 0.1232], ["Mo", "2e", 0.3148, 0.25, 0.511], ["S", "2e", 0.5042, 0.25, 0.3044], ["S", "2e", 0.7266, 0.25, 0.0142], ["S", "2e", 0.9706, 0.25, 0.6578]], "relaxed_in": "r²SCAN", "starting_structure": "a measured one from the Crystallography Open Database"}, "values": {"log_moment_slope_with_log_volume": null, "hydrostatic_bulk_modulus_GPa": 105}, "ground_state": {"method": "r²SCAN", "program": "dft", "energy_above_hull_meV_per_atom": 63, "magnetic_order": "ferromagnetic"}, "notes_on_the_results": {"notes": ["With 2% less and more volume (steps of 0.02 in ln V), and the shape and atoms relaxed, in the same magnetic order, the pressure changes by +2.22 and −1.96 GPa, which is a bulk modulus of 105 GPa. Each 1% of volume changes a by 0.39%, b by 0.26% and c by 0.38%, and the angles too.", "The moments are too weak for a slope, at 0.038 μB per atom. From the squeezed cell to the stretched one, the integral of the spin density's size is 0.037, 0.038 and 0.039 μB per atom.", "The remaining notes are on the crystal's structure and ground state.", "DFT often gives a metal weak moments that the real one lacks, so this one's may not be real."]}, "run_times": {"this_property": ["r²SCAN relaxation in a fixed cell, 9 runs (10 atoms, 528 k-points, spin-polarised): from 43 s (3 steps) to 2.6 min (6 steps) on 16 vCPUs, summing to 14 min."]}}